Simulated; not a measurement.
{"formula": "GeSi3", "space_group": "P-4m2", "property": "a dopant's or impurity's charge states, levels and formation energy", "of": {"defect": "Ti on Ge's site"}, "series": ["Guests on Ge's site in GeSi3 (P-4m2)", "Ti on Ge's site in different crystals"], "results": {"r²SCAN": {"method": {"name": "r²SCAN supercell at one k-point, searched from several starting structures in PBEsol, corrected for its size, and set against HSE06's band edges, with the energies of the states that are stable or nearly so from a larger supercell of 96 atoms at four k-points", "program": "VASP 6.6.1 for the supercells and the alignment of the band edges, and our DFT code for the host's permittivities, gap in HSE06 and competing phases, with our own scripts for the search, the relaxations and the size correction", "known_error": "As it's run here, against 45 measured levels of 3d metals on a site (19 in Si or Ge), this method was 0.21 eV off on average, or 17% of the gap (101% at worst), and mostly too high, where guessing mid-gap is 24% off. Any that it didn't find in the gap (8) count as at its edge. That missed our pass mark, since it often mistook the change from one guest to another. As it's run here, 30 levels of 3d metals were 0.19 eV from measured ones on average, or 22% of their mean depth, and mostly too high. Any that it didn't find in the gap (1) count as at its edge. For impurities of all sorts it missed our pass mark in Ge, since it lacked over a fifth of the levels and it often mistook the change from one guest to another: 29 levels were 24% of the gap off on average, and mostly too high. The tests of the method as it's run here weren't blind: the calculation, and our rules for which values count, were refined after results on those cases had been seen, though nothing was fitted to them. With earlier builds and no larger supercell, a blind test passed our mark on 28 levels of Ti to Cu, nearly all in tetrahedral semiconductors, whose depths were 0.18 eV from measured ones on average (21% of the mean depth), though both in gaps of over 3.5 eV were 0.8 eV too high. Formation energies were checked only for 8 interstitial 3d metals in Si, and were 0.43 eV (16%) from measured ones on average, and mostly too low.", "formation_energies": "They are VASP's, all shifted by under 0.01 eV, which is our DFT code's difference from it on single points at a charge of 0, each with its own elements. That is because VASP's PAW files here are lighter."}, "values": {"host_band_gap_in_HSE06_eV": 0.92, "stable_charges": [0], "transition_levels": [], "formation_energy_with_fermi_level_at_valence_band_top_eV": {"+2": 4.17, "+1": 4.1, "0": 3.7, "-1": 4.64, "-2": 6.06}, "formation_energy_with_fermi_level_in_mid_gap_eV": 3.7, "growth_for_these_energies": {"favours_the_defect": "most", "chemical_potentials_from_elements_at_0_K_eV": {"Ti": -1.66, "Ge": 0.0}, "in_equilibrium_with": ["the phases into which the crystal would decompose, in its place", "elemental Ge", "elemental Si", "solid TiSi₂ from the Materials Project"]}}, "bader_charges": {"method": "Bader's partition of r²SCAN's density in our DFT code, on VASP's structures and spins, in units of e. They are usually much smaller than formal charges.", "doubt": "For this defect, or for many in silicon, our DFT code warned of the partition, or left some electrons in basins without a nucleus. So all these charges may be far off.", "by_the_cell's_charge": {"0": {"guest": 1.29, "atom_that_it_replaces": -0.37, "nearest_neighbours": [{"element": "Si", "count": 4, "mean_charge": -0.24, "in_the_perfect_crystal": 0.16}]}}}, "second_code": {"method": "Our DFT code repeated the stable states in r²SCAN as single points on VASP's structures and spins, with its own PAW files and its own energies of the elements. It then searched each for a lower electronic state, with the spin free and the atoms held. The structures, the band edges, any change in a larger supercell and any hydrogen-like estimate are taken from the first calculation, so those aren't checked.", "formation_energy_from_the_elements_in_mid_gap": {"VASP_eV": 2.04, "dft_eV": 2.04, "difference_as_percent": 0.0}, "search_by_charge": {"0": "It found no state more than 0.05 eV lower."}}}, "HSE06": {"method": {"name": "HSE06 supercell at one k-point, with the atoms relaxed from where r²SCAN left them after a search in PBEsol, and corrected for its size, with r²SCAN's changes of energy in a larger supercell of 96 atoms at four k-points", "program": "Our DFT code, after the semilocal runs in VASP 6.6.1, with our own scripts for the search, the relaxations and the size correction", "known_error": "As it's run here, against 45 measured levels of 3d metals on a site (19 in Si or Ge), this method was 0.18 eV off on average, or 16% of the gap (101% at worst), where guessing mid-gap is 24% off. Any that it didn't find in the gap (7) count as at its edge. That missed our pass mark, since it often mistook the change from one guest to another. As it's run here, 30 levels of 3d metals were 0.18 eV from measured ones on average, or 21% of their mean depth. Any that it didn't find in the gap (5) count as at its edge. For impurities of all sorts it missed our pass mark in Ge, since it lacked over a fifth of the levels and it often mistook the change from one guest to another: 30 levels were 24% of the gap off on average, and mostly too high. The tests of the method as it's run here weren't blind: the calculation, and our rules for which values count, were refined after results on those cases had been seen, though nothing was fitted to them."}, "values": {"host_band_gap_eV": 0.91, "stable_charges": [0, -1], "transition_levels": [{"charges": "0/-1", "above_valence_band_eV": 0.78, "below_conduction_band_eV": 0.13}]}}, "DD-RSH-CAM": {"method": {"name": "DD-RSH-CAM supercell at one k-point, with the atoms relaxed from where r²SCAN left them after a search in PBEsol, and corrected for its size, with r²SCAN's changes of energy in a larger supercell of 96 atoms at four k-points", "program": "Our DFT code, after the semilocal runs in VASP 6.6.1, with our own scripts for the search, the relaxations and the size correction", "known_error": "As it's run here, against 42 measured levels of 3d metals on a site (19 in Si or Ge), this method was 0.23 eV off on average, or 19% of the gap (89% at worst), where guessing mid-gap is 24% off. Any that it didn't find in the gap (7) count as at its edge. That missed our pass mark, since it often mistook the change from one guest to another. It gave no value for 3 more. As it's run here, 27 levels of 3d metals were 0.44 eV from measured ones on average, or 51% of their mean depth. We count that as a miss. Any that it didn't find in the gap (7) count as at its edge. It gave no value for 3 more, which may be the harder ones. For impurities of all sorts it missed our pass mark in Ge, since it lacked over a fifth of the levels and it often mistook the change from one guest to another: 30 levels were 23% of the gap off on average, and mostly too high. The tests of the method as it's run here weren't blind: the calculation, and our rules for which values count, were refined after results on those cases had been seen, though nothing was fitted to them."}, "values": {"host_band_gap_eV": 0.86, "stable_charges": [0, -1], "transition_levels": [{"charges": "0/-1", "above_valence_band_eV": 0.67, "below_conduction_band_eV": 0.2}], "capture_of_a_carrier": {"check_of_the_relaxation_energy": {"method": "r²SCAN in VASP, on its own structures, corrected for each cell's size", "in_the_first_supercell_at_one_k_point_eV": 0.03, "in_96_atoms_with_four_k_points_eV": 0.03}, "charge_before": -1, "captures": "hole", "zero_phonon_line_eV": 0.67, "relaxation_energy_eV": 0.05, "mean_phonon_energy_meV": null, "huang_rhys_factor": null, "classical_barrier_to_nonradiative_capture_eV": null, "emission_peak_if_radiative_eV": 0.62, "emission_width_at_300_K_eV": 0.12}}}}, "agreement": "The functionals r²SCAN, HSE06 and DD-RSH-CAM disagree on whether this defect can turn negative (an acceptor level): in r²SCAN it is stable at a charge of 0; in HSE06 and DD-RSH-CAM at 0 and −1. A level counts here however deep it is, and needn't dope the crystal. The one level that can be compared is (0/−1): HSE06 and DD-RSH-CAM put it 86% and 78% of the way up their gaps, and differ by 8% of the gap. These results aren't independent: the hybrids start from r²SCAN's structures and spins, or from each other's, and try no other charge, and r²SCAN takes HSE06's band edges.", "formation_energy_from_the_elements_in_mid_gap": {"about": "The guest comes from its element at 0 K, and any atom that it replaces returns to its own, so no compound limits their chemical potentials. The Fermi level is in the middle of HSE06's gap, and each method has its own lowest charge there. The elements have r²SCAN's structures and magnetic orders in each method, but for weak moments and moves worth under 0.05 eV, and any change that r²SCAN found in a larger supercell is added in each. Unless it's noted otherwise, the r²SCAN and rev-vdW-DF2 values are VASP's, shifted by our DFT code's difference from it on single points in r²SCAN. The HSE06 value comes from the same code and supercells as its levels, with no dispersion forces. The rev-vdW-DF2 value comes from single points in VASP on r²SCAN's structures and spins, at each charge within 0.5 eV of the lowest in r²SCAN. HSE06's and rev-vdW-DF2's formation energies haven't been checked against measurements. HSE06's value rests on elemental Ti, and a hybrid is poorly suited to a metal with partly filled d bands.", "r²SCAN": {"program": "VASP, shifted towards our DFT code", "charge": 0, "energy_eV": 2.04}, "HSE06": {"program": "our DFT code", "charge": 0, "energy_eV": 2.05, "by_charge_with_fermi_level_at_valence_band_top_eV": {"0": 2.05, "−1": 2.84}}, "rev-vdW-DF2": {"program": "VASP, shifted towards our DFT code", "charge": 0, "energy_eV": 2.14}, "agreement": {"on_the_sign": "they agree", "spread_eV": 0.1, "spread_as_percent_of_the_mean_size": 5}}, "explaining_quantities": {"about": "These are for the first supercell, and the charges that came out stable, except those whose energy is only an estimate. Each functional relaxes from the last one's structure, and stops once it's predicted to gain under 8 meV more (16 in r²SCAN, after its first step), so distances may be a few hundredths of an Å off its own minimum, or still the last one's. One k-point can split bonds that should be equal, by as much as 6% for a soft centre in a narrow gap, and so a splitting of that size doesn't show a real distortion. A guest's move off its site may be false too. Orbitals are Kohn–Sham ones at the supercell's one k-point, which misses the band edges, and count from that functional's own valence-band top with no correction for the cell's charge, so they aren't transition levels. The nearest atoms needn't all be bonded.", "host_band_edges_on_r²SCAN's_structure_with_the_mean_potentials_aligned": {"r²SCAN": {"valence_band_top_eV": 0.0, "conduction_band_bottom_eV": 0.57}, "HSE06": {"valence_band_top_eV": -0.23, "conduction_band_bottom_eV": 0.69}}, "host_static_permittivity_in_r²SCAN_principal_values": [12.4, 12.4, 12.4], "r²SCAN": {"moments_and_shares": "within VASP's atomic spheres", "nearest_atoms_of_the_replaced_atom_Å": {"Si": [2.39, 2.39, 2.4, 2.4]}, "by_charge": {"0": {"nearest_atoms_Å": {"Si": [2.5, 2.5, 2.51, 2.52]}, "guest_off_its_site_Å": 0.09, "largest_move_of_a_host_atom_Å": 0.16, "the_cell's_moment_μB": 0, "highest_filled_orbital": {"eV": -0.31, "percent_on_the_guest": 20}, "lowest_empty_orbital": {"eV": 0.76, "percent_on_the_guest": 73}}}}, "HSE06": {"moments_and_shares": "Hirshfeld's and Voronoi's, in our DFT code", "nearest_atoms_of_the_replaced_atom_Å": {"Si": [2.39, 2.39, 2.4, 2.4]}, "by_charge": {"0": {"nearest_atoms_Å": {"Si": [2.49, 2.49, 2.5, 2.51]}, "guest_off_its_site_Å": 0.07, "largest_move_of_a_host_atom_Å": 0.15, "the_cell's_moment_μB": 0, "highest_filled_orbital": {"eV": -0.37, "percent_on_the_guest": 9}, "lowest_empty_orbital": {"eV": 1.25, "percent_on_the_guest": 27}}, "-1": {"nearest_atoms_Å": {"Si": [2.5, 2.5, 2.51, 2.51]}, "guest_off_its_site_Å": 0.04, "largest_move_of_a_host_atom_Å": 0.16, "the_cell's_moment_μB": 1, "moment_on_the_guest_μB": 0.88, "highest_filled_orbital": {"eV": -0.09, "percent_on_the_guest": 64}, "lowest_empty_orbital": {"eV": 1.38, "percent_on_the_guest": 16}}}}, "DD-RSH-CAM": {"moments_and_shares": "Hirshfeld's and Voronoi's, in our DFT code", "nearest_atoms_of_the_replaced_atom_Å": {"Si": [2.39, 2.39, 2.4, 2.4]}, "by_charge": {"0": {"nearest_atoms_Å": {"Si": [2.48, 2.48, 2.49, 2.5]}, "guest_off_its_site_Å": 0.07, "largest_move_of_a_host_atom_Å": 0.14, "the_cell's_moment_μB": 0, "highest_filled_orbital": {"eV": -0.36, "percent_on_the_guest": 9}, "lowest_empty_orbital": {"eV": 1.21, "percent_on_the_guest": 21}}, "-1": {"nearest_atoms_Å": {"Si": [2.5, 2.5, 2.52, 2.52]}, "guest_off_its_site_Å": 0.05, "largest_move_of_a_host_atom_Å": 0.17, "the_cell's_moment_μB": 1, "moment_on_the_guest_μB": 0.94, "highest_filled_orbital": {"eV": -0.12, "percent_on_the_guest": 14}, "lowest_empty_orbital": {"eV": 1.32, "percent_on_the_guest": 13}}}}}, "structure": {"host": {"relaxed_in": "r²SCAN", "relaxed_by": "our DFT code", "cell": {"a": 3.886, "c": 5.493}, "sites": [["Ge", "1a", 0, 0, 0], ["Si", "1c", 0.5, 0.5, 0.5], ["Si", "2g", 0, 0.5, 0.2549]], "starting_structure": "an ordered model of a disordered alloy, made by putting other elements into a structure from the Materials Project or the Crystallography Open Database and relaxing it with the learned potential PET-OMat"}, "defect_in_r²SCAN": {"supercell_vectors_Å": [[-3.886, -7.771, -5.493], [3.886, -7.771, 5.493], [-7.771, 3.886, 5.493]], "the_16_nearest_atoms_from_the_guest_by_charge_Å": {"0": [["Si", -0.04, 2.04, 1.44], ["Si", -0.04, -2.05, 1.43], ["Si", 1.95, -0.02, -1.58], ["Si", -1.99, -0.02, -1.54], ["Ge", 3.82, -0.01, -0.05], ["Ge", -0.02, 3.86, -0.09], ["Si", 1.93, 1.96, 2.71], ["Si", 1.92, -1.98, 2.71], ["Ge", -0.03, -3.88, -0.09], ["Si", -2.0, 1.95, 2.71], ["Ge", -3.91, -0.03, -0.09], ["Si", -2.01, -1.98, 2.72], ["Si", 1.92, 1.94, -2.87], ["Si", -1.98, 1.94, -2.84], ["Si", 1.92, -1.98, -2.86], ["Si", -1.99, -1.98, -2.84]]}}}, "notes": {"on all the methods": ["Charges from +2 to −4 were calculated, in a supercell of 48 atoms whose images lie 10.3 Å apart. There, at one mean-value k-point, away from Γ, VASP relaxed 93 defect structures with PBEsol, and then, with r²SCAN, the best at each charge that the defect held. A relaxation stops, often at its first step in the second functional, once it is predicted to gain under 4 meV more in the first or 8 meV in the second (16 after its first step), and that gain is counted. One that runs out of steps may have up to 50 meV left. The size correction (after Kumagai and Oba) uses a static permittivity of 12.4. Of the structures in PBEsol, 60 began from random distortions, at charges of +2, +1, 0, −1 and −2, and four of these came to no usable end. Where PBEsol left other forms near the best there, the lowest few were relaxed in r²SCAN too. Of the forms from PBEsol, the best with the guest on its site was also relaxed in r²SCAN, however high it lay, at +1, 0, −1, −2, −3 and −4. That stage lowered the first supercell's own state by 0.42 eV at 0, 0.38 eV at −1 and 0.36 eV at −2. Since the first supercell's size can decide between close structures, one more of them, at a charge of −1, was relaxed in r²SCAN in a larger one too. No clearly lower state came of that.", "An electron that might trap itself beside it wasn't sought.", "Only the nearest neighbours are listed, so longer bonds may be left out.", "Every value leaves out spin–orbit coupling, which in r²SCAN narrows the host's gap by 0.04 eV (7%).", "The host was relaxed with its symmetry kept. On a coarser k-mesh that both codes took, VASP's gap with the supercell's PAW files differs from our DFT code's in HSE06 by +0.010 eV (+1.1%), and in DD-RSH-CAM by +0.031 eV (+3.5%).", "DD-RSH-CAM's share of exact exchange comes from the electronic permittivity in r²SCAN, and wasn't made self-consistent. Fitted to the screening in the random-phase approximation on r²SCAN's bands, its inverse range is 1.23 Å⁻¹.", "The search can still miss a lower structure. In 91 settled defects of a random sample, twelve further random starting structures at each charge that they held lowered the least energy at some Fermi level by over 0.1 eV in 11, in r²SCAN's first supercell. The median of those falls was 0.4 eV (17% of the gap), and the largest 1.9 eV. Counting unstable charges too, 27 of 424 states fell by over 0.1 eV. This record's values include no such further random structures.", "At a charge of 0, −1 and −2, the search's last stage replaced its earlier state, for a gain of under 0.5 eV. That earlier state could still be the lower in a larger supercell or a hybrid.", "To scale any error here, 0.1 eV is 11% of this crystal's gap in HSE06. The tests and other runs of ours that the methods' notes cite mostly used earlier builds of the programs."], "on r²SCAN": ["Aligned by the mean electrostatic potential, HSE06's valence-band top lies 0.23 eV below r²SCAN's, and its conduction-band bottom 0.12 eV above r²SCAN's, whose gap is 0.57 eV with the supercell's settings. Unless it is said below, a deep level stays put while those edges move, so its depth changes by that edge's shift.", "With r²SCAN, VASP also relaxed the states that are stable or nearly so in a larger supercell, of 96 atoms whose images lie 13.5 Å apart, and corrected them likewise. That changed their energies by +0.37 eV at +2, +0.25 eV at +1, +0.14 eV at 0 and +0.10 eV at −1. In that cell they and the perfect crystal were last relaxed with four k-points in place of one, which by itself changed their energies by up to 0.09 eV. The results include those changes, while the structures are the first cell's. Any other charge takes the change of the nearest one that was repeated. Counting from the valence-band top, the first cell alone gave no level in the gap. A still larger cell might move the formation energy by up to as much again, either way.", "The defect is neutral at every Fermi level, with no level in the gap. No positive state was found to be stable in the gap (though the crossing (+1/0) lies only 0.40 eV inside the valence band). No negative state was found to be stable in the gap (though the crossing (0/−1) lies only 0.02 eV inside the conduction band).", "At a charge of 0, it has 4 Si at 2.50 to 2.52 Å, where Ge had 4 Si at 2.39 Å.", "At a charge of +2 it or the atoms near it can rearrange, but the best such structure that was found misses being stable by 0.48 eV where it comes nearest: it has 6 Si at 2.49 to 3.02 Å and 1 Ge at 2.64 Å, where Ge had 4 Si at 2.39 Å (of which 1 Si is now 4.37 Å away), and lies 1.9 Å off the site.", "These energies put the crystal 8 meV per atom above its competing phases of other formulas, which is within the functional's error, so it is taken as level with them, which narrows the chemical potentials' range or fixes them.", "Where Ti has a partly filled d or f shell, its levels are less sure, since r²SCAN misplaces such a shell.", "With the Fermi level at the valence-band top, the formation energy is 8.39 eV at a charge of −3 and 10.76 eV at −4. By these runs those charges are never stable, and in a larger cell the defect may not keep them.", "The chemical potentials rest on energies at 0 K in r²SCAN, by our DFT code, of the elements, the host and any competing phases, each relaxed within its symmetry and searched for lower magnetic states in small cells. Those phases were picked from lists of known and predicted crystals by earlier calculations and learned potentials' estimates, so one may have been missed. Unmeasured cells that seem to be only the host with a little of the guest weren't counted."], "on HSE06": ["Our DFT code then relaxed the perfect cell and seven of the defect's structures in HSE06, on the same lattice. The perfect cell's atoms hardly moved. The valence-band top and the gap of 0.91 eV are HSE06's by our DFT code for the crystal's own cell, whose atoms were relaxed likewise, but on a k-mesh and with its symmetry kept. That narrowed the gap by 0.01 eV.", "At each structure's end our DFT code searched for a lower electronic state, with the net spin free. The atoms were held in that search, so it can miss a state that is lower only once they have moved. For the states that count it found none more than 0.03 eV lower.", "With r²SCAN, VASP also relaxed the states that are stable or nearly so in a larger supercell, of 96 atoms whose images lie 13.5 Å apart, and corrected them likewise. That changed their energies by +0.37 eV at +2, +0.25 eV at +1, +0.14 eV at 0 and +0.10 eV at −1. In that cell they and the perfect crystal were last relaxed with four k-points in place of one, which by itself changed their energies by up to 0.09 eV. HSE06 wasn't run in that cell, and its energies at those charges are given the same changes. Any other charge takes the change of the nearest one that was repeated.", "As the Fermi level rises through the gap, the defect's charge goes from 0 to −1. (0/−1) lies 0.78 eV above the valence-band top and 0.13 eV below the conduction-band bottom. No positive state was found to be stable in the gap (though the crossing (+1/0) lies only 0.47 eV inside the valence band).", "Counting from the valence-band top, the study from r²SCAN's energies, in HSE06's gap of 0.92 eV on r²SCAN's structure, has no level in the gap.", "At a charge of 0, it has 4 Si at 2.50 Å, where Ge had 4 Si at 2.39 Å. At a charge of −1, with one unpaired electron and 86% of the atoms' spin on one Ti, it has 4 Si at 2.51 Å, where Ge had 4 Si at 2.39 Å.", "At a charge of +2 it can rearrange, but the best such structure that was found misses being stable by 0.60 eV where it comes nearest: it has 5 Si at 2.47 to 2.67 Å and 1 Ge at 2.65 Å, where Ge had 4 Si at 2.39 Å (of which 1 Si is now 4.37 Å away), and lies 1.9 Å off the site.", "The defect's own relaxation in HSE06 gained 0.01 eV at +2, 0.01 eV at +1, 0.00 eV at 0, 0.04 eV at −1, 0.00 eV at −2, 0.01 eV at −3 and 0.05 eV at −4.", "Where Ti has a partly filled d or f shell, its levels are less sure, since its starting structures and spins come from semilocal functionals, and a hybrid too can misplace such a shell."], "on DD-RSH-CAM": ["Our DFT code then relaxed the perfect cell and seven of the defect's structures in DD-RSH-CAM, on the same lattice. The perfect cell's atoms hardly moved. The valence-band top and the gap of 0.86 eV are DD-RSH-CAM's by our DFT code for the crystal's own cell, whose atoms were relaxed likewise, but on a k-mesh and with its symmetry kept. That narrowed the gap by 0.03 eV. DD-RSH-CAM's share of exact exchange falls from 100% at short range to 8% at long range, which is the inverse of the crystal's electronic permittivity, and is half way between at 0.4 Å.", "At each structure's end our DFT code searched for a lower electronic state, with the net spin free. The atoms were held in that search, so it can miss a state that is lower only once they have moved. For the states that count it found none more than 0.03 eV lower.", "With r²SCAN, VASP also relaxed the states that are stable or nearly so in a larger supercell, of 96 atoms whose images lie 13.5 Å apart, and corrected them likewise. That changed their energies by +0.37 eV at +2, +0.25 eV at +1, +0.14 eV at 0 and +0.10 eV at −1. In that cell they and the perfect crystal were last relaxed with four k-points in place of one, which by itself changed their energies by up to 0.09 eV. DD-RSH-CAM wasn't run in that cell, and its energies at those charges are given the same changes. Any other charge takes the change of the nearest one that was repeated.", "As the Fermi level rises through the gap, the defect's charge goes from 0 to −1. (0/−1) lies 0.67 eV above the valence-band top and 0.20 eV below the conduction-band bottom. No positive state was found to be stable in the gap (though the crossing (+1/0) lies only 0.37 eV inside the valence band).", "Counting from the valence-band top, the study from r²SCAN's energies, in HSE06's gap of 0.9 eV, has no level in the gap.", "At a charge of 0, it has 4 Si at 2.49 Å, where Ge had 4 Si at 2.39 Å. At a charge of −1, with one unpaired electron and 90% of the atoms' spin on one Ti, it has 4 Si at 2.51 Å, where Ge had 4 Si at 2.39 Å.", "At a charge of +2 it can rearrange, but the best such structure that was found misses being stable by 0.52 eV where it comes nearest: it has 5 Si at 2.46 to 2.67 Å and 1 Ge at 2.66 Å, where Ge had 4 Si at 2.39 Å (of which 1 Si is now 4.34 Å away), and lies 1.9 Å off the site.", "In DD-RSH-CAM some of the charge is in a band at a charge of −4, so that state is left out.", "The defect's own relaxation in DD-RSH-CAM gained 0.01 eV at +2, 0.02 eV at +1, 0.01 eV at 0, 0.05 eV at −1, 0.01 eV at −2 and 0.01 eV at −3.", "At a charge of −1 the defect can capture a hole from the valence-band top, which frees 0.67 eV. The atoms then move, by 1.1 amu^½ Å in mass-weighted distance, and give 0.05 eV to phonons, so the emission peaks at 0.62 eV. They relax too little within the cell for the phonons' energy to be told from noise, but by a classical estimate the band is 0.12 eV wide at half its height at 300 K. As it came, that energy is 37 meV, for a Huang–Rhys factor of 1.3, which is only for information. The two states' parabolas cross 2.0 eV up, which is the classical barrier to capture without light. Any error in DD-RSH-CAM's gap passes into these energies. This isn't the light of a transition within Ti's own d or f shells, which wasn't calculated. With so little relaxation the barrier can't be told from noise either. This hybrid's light, as it's calculated here, wasn't checked against measurement.", "Where Ti has a partly filled d or f shell, its levels are less sure, since its starting structures and spins come from semilocal functionals, and a hybrid too can misplace such a shell."]}, "run_times": ["HSE06 single point, with a search for lower states, in our DFT code (48 atoms): 103 s on 8 vCPUs (Intel Xeon).", "HSE06 relaxation, with a search for lower states, in our DFT code, 8 runs (48 atoms): 117 to 1,036 s each on 8 vCPUs (AMD EPYC, Intel Xeon).", "HSE06 band edges of the host in our DFT code, 2 runs (4 atoms): 7 to 33 s each on 16 vCPUs (Intel Xeon).", "HSE06 relaxation of the host's own cell in our DFT code (4 atoms): 11 s on 8 vCPUs (Intel Xeon).", "DD-RSH-CAM single point, with a search for lower states, in our DFT code, 2 runs (48 atoms): 58 to 131 s each on 8 vCPUs (AMD EPYC, Intel Xeon).", "DD-RSH-CAM relaxation, with a search for lower states, in our DFT code, 8 runs (48 atoms): 64 to 923 s each on 8 vCPUs (AMD EPYC, Intel Xeon).", "DD-RSH-CAM band edges of the host in our DFT code, 2 runs (4 atoms): 8 to 38 s each on 16 vCPUs (Intel Xeon).", "DD-RSH-CAM relaxation of the host's own cell in our DFT code (4 atoms): 11 s on 8 vCPUs (AMD EPYC).", "HSE06 single point of a reference in our DFT code, 2 runs (2 atoms): 20 to 21 s each on 8 vCPUs (AMD EPYC).", "r²SCAN single point, with a search for lower states, in our DFT code, 2 runs (48 atoms): 25 to 39 s each on 8 vCPUs (AMD EPYC).", "r²SCAN single point of a reference in our DFT code, 2 runs (2 atoms): 4 to 5 s each on 8 vCPUs (AMD EPYC)."]}